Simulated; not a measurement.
{"formula": "CaZn2Ga6", "space_group": "P4/mmm", "property": "Bader charges", "method": {"name": "r²SCAN, with Bader's analysis of the density", "program": "our DFT code", "known_error": "In our tests on over 100 crystals, our DFT code's and VASP's mean charges of an element differed by 0.01 e in the median, and by about 0.3 e at most, in perchlorates, where our DFT code's match a calculation with all the electrons."}, "notes": ["Sites are numbered by element in the order of the structure's list, and are given only where an element's atoms differ by 0.05 e or more.", "A Bader charge is not an oxidation state: in a salt it's usually smaller, and in an alloy it also counts how the atoms share the space.", "Our own script averages the atoms' charges, and gives any maximum of the density on a bond between two like atoms of a non-metal or metalloid to those atoms.", "Electrons between the atoms, as in an electride, count as an atom's unless the density has a maximum there."], "values": {"mean_charges_e": {"Ca": 1.39, "Zn": -0.43, "Ga": -0.09}, "charges_of_unlike_sites_e": {"Ga1": 0.0, "Ga2": 0.04, "Ga3": -0.14}, "mean_basin_volumes_Å3": {"Ca": 14.6, "Zn": 19.8, "Ga": 18.6}}, "structure": {"cell": {"a": 4.124, "c": 9.75}, "sites": [["Ca", "1a", 0, 0, 0], ["Zn", "2h", 0.5, 0.5, 0.1252], ["Ga", "1b", 0, 0, 0.5], ["Ga", "1d", 0.5, 0.5, 0.5], ["Ga", "4i", 0, 0.5, 0.2863]], "relaxed_in": "r²SCAN", "starting_structure": "a calculated one from the Alexandria database"}, "ground_state": {"method": "r²SCAN", "program": "our DFT code", "energy_above_hull_meV_per_atom": 157, "magnetic_order": "none"}, "run_times": {"this_property": ["Our DFT code, r²SCAN single point with Bader charges (9 atoms, 576 k-points): 13 s on 4 vCPUs (AMD EPYC)."]}}